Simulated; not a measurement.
{"formula": "BaSrAgBi", "space_group": "F-43m", "property": "spin–orbit splittings at the band edges", "method": {"name": "r²SCAN with spin–orbit coupling", "program": "dft", "known_error": "In our tests on 11 semiconductors with no atom heavier than tellurium, r²SCAN's split-off energies were typically 5% under the measured ones (in Carrier and Wei, arXiv:cond-mat/0403409), while its gaps are usually too narrow, and its spin splittings have had only one test against measurement (Sakano et al., arXiv:1205.3005)."}, "notes": ["The bands, and so the gap, were made self-consistent with spin–orbit coupling, with no atom moved.", "Coordinates of k are in the reciprocal axes of the conventional cell."], "caution": "The crystal's structure or ground state is in some doubt; see the notes after the results.", "structure": {"cell": {"a": 8.171}, "sites": [["Ba", "4a", 0, 0, 0], ["Sr", "4b", 0.5, 0.5, 0.5], ["Ag", "4c", 0.25, 0.25, 0.25], ["Bi", "4d", 0.75, 0.75, 0.75]], "relaxed_in": "r²SCAN+rVV10", "starting_structure": "a calculated one from the Alexandria database"}, "values": {"r²SCAN_gap_without_the_coupling_eV": 0.22, "r²SCAN_gap_with_the_coupling_eV": 0.16, "valence_top_at": "near k = (0.45, 0.44, 0.42)", "conduction_bottom_at": "near k = (0.42, 0, 0)", "valence_spin_splitting_meV": 41, "valence_spin_splitting_coefficient_α_eV_Å": 1.4, "conduction_spin_splitting_meV": 0}, "ground_state": {"method": "r²SCAN+rVV10", "program": "dft", "energy_above_hull_meV_per_atom": 77, "magnetic_order": "none"}, "notes_on_the_results": {"notes": ["Without the coupling, neither edge is a threefold level that lies clear of the other bands, so no split-off energy is given.", "Spins at the valence edge: the band's two branches lie 41 meV apart. The edge lies 0.083 Å⁻¹ from L, where time reversal makes them meet, and 13 meV higher than the band there. Near L they part by 2αk, with a linear coefficient α of 1.35 eV Å across [1 1 1] and next to nothing along it. The edge's offset is partly in a direction with less splitting, and parts the levels only as 0.017 Å⁻¹ would at the largest α. The spins circle round the point at right angles to k, in Rashba's pattern. Their component along any one axis makes up at most 50% of their squared length, with each direction of k weighted by its splitting squared. The points that are equivalent to it, or nearly, have other axes, and over them all the share is 33%. Rashba's pattern makes up 100% of the spins' squared length, with the same weights.", "Spins at the conduction edge: the band's two branches lie within 1 meV of each other. The edge is a valley away from the k-points at which time reversal makes them meet, so it has no linear coefficient.", "The remaining notes are on the crystal's structure and ground state.", "In r²SCAN+rVV10, a gap as narrow as this crystal's is often half the real one, or less."]}, "run_times": {"this_property": ["r²SCAN single point, 2 runs (4 atoms): 6 s (4×4×4 k-mesh) and 6 s (7×7×7 k-mesh) on 4 vCPUs (AMD EPYC).", "r²SCAN single point with band energies, 5 runs (4 atoms, 6×6×6 k-mesh): from 8 s (bands at 36 k-points) to 13 s (bands at 75 k-points) on 4 vCPUs (AMD EPYC), summing to 51 s.", "r²SCAN+SOC single point with band energies (4 atoms, 5×5×5 k-mesh, with a search for the band edges over many further k-points): 17 s on 16 vCPUs (AMD EPYC).", "Together these used 8.7 vCPU-minutes."]}}